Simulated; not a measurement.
{"formula": "YInGa2Br6", "space_group": "R3", "property": "band gap", "method": {"name": "HSE06, without phonons or spin–orbit coupling, but for the values that name the coupling", "program": "dft", "known_error": "In our tests on 31 oxides and halides of Zn, Cd, Ga, In, Ge, Sn or Sb, HSE06's gap was nearly always narrower than the measured one, by 0.55 eV on average."}, "notes": ["Coordinates of k are in the reciprocal axes of the conventional cell."], "values": {"band_gap_eV": 3.6, "gap_type": "indirect", "valence_top_at": "Γ", "conduction_bottom_at": "zone-boundary point k = (0.5, 0, 0.5)", "least_direct_gap_eV": 3.65, "least_direct_gap_at": "Γ", "band_gap_with_spin_orbit_eV": 3.56}, "structure": {"cell": {"a": 7.767, "c": 19.821}, "sites": [["Y", "3a", 0, 0, 0], ["In", "3a", 0, 0, 0.4841], ["Ga", "3a", 0, 0, 0.1997], ["Ga", "3a", 0, 0, 0.6831], ["Br", "9b", 0.0487, 0.351, 0.5915], ["Br", "9b", 0.0655, 0.6939, 0.7566]], "relaxed_in": "r²SCAN+rVV10", "starting_structure": "a calculated one from the Alexandria database"}, "ground_state": {"method": "r²SCAN+rVV10", "program": "dft", "energy_above_hull_meV_per_atom": 111, "band_gap_eV": 3.1, "magnetic_order": "none"}, "notes_on_the_results": {"notes": ["The gap with spin–orbit coupling is HSE06's, less the 0.04 eV that the coupling takes from the gap in r²SCAN on this structure."]}, "run_times": {"this_property": ["HSE06 single point with band energies (10 atoms, 16 k-points, bands at 3 k-points): 38 s on 16 vCPUs (Intel Xeon).", "r²SCAN single point, 2 runs (10 atoms): 6 s (3×3×3 k-mesh) and 19 s (5×5×5 k-mesh) on 4 vCPUs (Intel Xeon).", "r²SCAN single point with band energies, 2 runs (10 atoms, 3×3×3 k-mesh): 11 s (bands at 25 k-points) and 19 s (bands at 47 k-points) on 4 vCPUs (Intel Xeon).", "r²SCAN+SOC single point with band energies (10 atoms, 3×3×3 k-mesh, with a search for the band edges over many further k-points): 30 s on 16 vCPUs (Intel Xeon).", "Together these used 22 vCPU-minutes.", "Of these, the runs added for a study of the band edges with spin–orbit coupling (methods run: r²SCAN, r²SCAN+SOC) used 12 vCPU-minutes.", "A calculation may also rest on runs that weren't added for it."]}}